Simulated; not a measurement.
{"formula": "Fe2Rh4ZnGa", "space_group": "P4/mmm", "property": "orbital make-up of the electronic states", "method": {"name": "r²SCAN, with Löwdin's projections of the states", "program": "our DFT code", "known_error": "In our tests on 61 crystals, our DFT code and VASP agreed within 0.05 eV on a centre and 1 point on a share nine times in ten, but another choice of orbitals often changes a share by 10 to 60% of itself, and typically moves a centre by 0.1 eV, or by 0.3 for an early metal's d and 0.7 for a metal's p."}, "notes": ["Our DFT code projects the states on free atoms' orbitals, made orthogonal by Löwdin's method, and our own script averages over energy, so counts and shares are approximate.", "A shell's centre is the mean energy of the middle 80% of its filled states, over all its element's atoms, and its marks are the means around their 10% and 90% points. Its count includes its share of the bonds, so a formally empty shell has one too.", "In our tests against measurement (in arXiv:1505.05245 and arXiv:2007.11150), r²SCAN put the d states of Zn and Cd 1.6 to 3.2 eV too high.", "Energies are from the Fermi level, and states are counted down to −12 eV, or −17 for Zn 3d, Ga 4s and Ga 4p. A shell may have gaps between its marks, so its centre is a mean and needn't be a level. Weight in a distant band can pull a mark far out, and the centre too.", "Densities of states are of both spins, and are converged to about 5%, except beside narrow peaks and in dips. Those at the Fermi level are averaged over about 0.1 eV, so beside a steep edge they take in its tail.", "The rest of the states lies in shells that aren't named, such as most elements' outer s, or in no orbital, as between the atoms. Most metals' empty p shells aren't projected on, so their neighbours' counts and shares take in part of that weight.", "The remaining notes are on the crystal's structure and ground state.", "r²SCAN can give a metal moments that are too large, or that the real one lacks, and can choose the wrong order."], "structure": {"cell": {"a": 4.222, "c": 5.973}, "sites": [["Fe", "1a", 0, 0, 0], ["Fe", "1d", 0.5, 0.5, 0.5], ["Rh", "4i", 0, 0.5, 0.2485], ["Zn", "1b", 0, 0, 0.5], ["Ga", "1c", 0.5, 0.5, 0]], "relaxed_in": "r²SCAN", "starting_structure": "a calculated one from the Open Quantum Materials Database"}, "values": {"filled_shells": {"Fe 3d": {"electrons_per_atom": 6.4, "centre_eV": -3.94, "lower_mark_eV": -5.5, "upper_mark_eV": -1.6}, "Rh 4d": {"electrons_per_atom": 8.5, "centre_eV": -2.86, "lower_mark_eV": -5.3, "upper_mark_eV": -1.1}, "Zn 3d": {"electrons_per_atom": 10.0, "centre_eV": -7.15, "lower_mark_eV": -7.3, "upper_mark_eV": -6.1}, "Ga 4s": {"electrons_per_atom": 1.2, "centre_eV": -7.56, "lower_mark_eV": -9.2, "upper_mark_eV": -2.4}, "Ga 4p": {"electrons_per_atom": 2.4, "centre_eV": -4.13, "lower_mark_eV": -6.4, "upper_mark_eV": -1.3}}, "states_at_the_fermi_level_per_eV_per_atom": 0.1, "mean_states_per_eV_per_atom_in_ranges_from_the_fermi_level": {"−1.5 to 0 eV": 0.73, "−0.3 to 0 eV": 0.12, "0 to 0.3 eV": 0.086, "0 to 1.5 eV": 0.82}, "shares_at_the_fermi_level_percent": {"Rh 4d": 46, "Fe 3d": 15, "Ga 4p": 11, "Ga 4s": 2, "Zn 3d": 1, "the rest": 24}, "states_at_the_fermi_level_per_eV_per_atom_of_its_element": {"Fe 3d": 0.063, "Rh 4d": 0.094, "Zn 3d": 0.006, "Ga 4s": 0.018, "Ga 4p": 0.093}}, "ground_state": {"method": "r²SCAN", "program": "our DFT code", "energy_above_hull_meV_per_atom": 0, "magnetic_order": "ferromagnetic"}, "notes_on_the_results": {"notes": ["Within 1.5 eV of the Fermi level the density of states, per eV and atom and averaged over about 0.1 eV, is highest (1.50) at −1.25 eV. Within 1.5 eV of the Fermi level it is lowest (0.079) at +0.25 eV."]}, "run_times": {"this_property": ["Our DFT code, r²SCAN single point with density of states (8 atoms, 486 k-points, 2,816-point k-mesh for the density of states, spin-polarised): 29 s on 16 vCPUs (AMD EPYC)."]}}